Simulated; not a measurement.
{"series": "Capture at the (+3/+2) level of defects on a site of O in α-Al₂O₃", "what_changes": "the atom that is put in", "about": "These values are gathered from the members' own records, and the series may have further members that aren't given here. A pair of members is compared in the methods that have both. The methods disagree on it if two put it in opposite orders, each by more than any stated margin, and it's otherwise too close to tell if one is within that margin. Signs are counted likewise. A percentage is null where the mean size is within the margin. Agreement between methods doesn't show that they're right.", "quantities": [{"quantity": "the level above the valence band, in eV", "methods_and_checks": ["DFT, in supercells of 120 to 224 sites, with the screened hybrid HSE06, r²SCAN with 1/ε∞ of exact exchange (DD-r²SCAN), the middle-range hybrid HISS and plain r²SCAN. Each has its own band edges and its own curves, along the line between the two charges' minima. A small v is a vacancy. HSE06's levels passed their lab check, missing 55 measured ones, mostly in Si, Ge and GaN, by 0.13 eV on average (10% of the gap), while HISS's and r²SCAN's failed it. HSE06's differences within a host missed by 0.14 eV, nearly their own mean size, its only three in oxides were about 0.4 eV too shallow, and no gate oxide or silicon nitride was checked."], "members": [{"member": "C_O", "note": "Its own record has further notes. In C_O(+3), C has left its site. In C_O(+2), C has left its site.", "HSE06": 2.33, "DD-r²SCAN": 3.48, "HISS": 3.0, "r²SCAN": 1.54}, {"member": "N_O", "note": "Its own record has further notes. In N_O(+3), N has left its site. It's outside the gap in r²SCAN.", "HSE06": 0.99, "DD-r²SCAN": 1.81, "HISS": 1.54, "r²SCAN": -0.06}, {"member": "Br_O", "note": "+3 is never the stable charge. +2 is never the stable charge. Its own record has further notes. It's outside the gap in r²SCAN.", "HSE06": 0.65, "DD-r²SCAN": 1.7, "HISS": 1.15, "r²SCAN": -0.03}], "agreement": {"margin": 0.03, "all methods": {"on_each_member's_sign": {"agree": 1, "disagree": 1, "too_close_to_tell": 1}, "on_each_pair's_order": {"agree": 2, "disagree": 0, "too_close_to_tell": 1}}, "DD-r²SCAN against HSE06": {"on_each_member's_sign": {"agree": 3, "disagree": 0}, "on_each_pair's_order": {"agree": 3, "disagree": 0}, "mean_difference": 1.01, "mean_absolute_difference_as_percent_of_the_mean_size": 76.1, "mean_absolute_difference_in_changes_between_members_as_percent_of_their_mean_size": 19.6}, "HISS against HSE06": {"on_each_member's_sign": {"agree": 3, "disagree": 0}, "on_each_pair's_order": {"agree": 3, "disagree": 0}, "mean_difference": 0.573, "mean_absolute_difference_as_percent_of_the_mean_size": 43.3, "mean_absolute_difference_in_changes_between_members_as_percent_of_their_mean_size": 10.1}, "r²SCAN against HSE06": {"on_each_member's_sign": {"agree": 1, "disagree": 1, "too_close_to_tell": 1}, "on_each_pair's_order": {"agree": 2, "disagree": 0, "too_close_to_tell": 1}, "mean_difference": -0.84, "mean_absolute_difference_as_percent_of_the_mean_size": 63.5, "mean_absolute_difference_in_changes_between_members_as_percent_of_their_mean_size": 22.0}}}, {"quantity": "the mean of the two charges' relaxation energies, in eV", "methods_and_checks": ["DFT, in supercells of 120 to 224 sites, with the screened hybrid HSE06, r²SCAN with 1/ε∞ of exact exchange (DD-r²SCAN), the middle-range hybrid HISS and plain r²SCAN. Each has its own band edges and its own curves, along the line between the two charges' minima. A small v is a vacancy. These missed their lab check: 20 in HSE06, mostly in GaN, were too large by 0.17 eV on average (53% of their mean), as an offset and not a factor, though changes within a host were good to 28%."], "members": [{"member": "C_O", "note": "Its own record has further notes. In C_O(+3), C has left its site. In C_O(+2), C has left its site.", "HSE06": 1.71, "DD-r²SCAN": 1.85, "HISS": 1.84, "r²SCAN": 1.68}, {"member": "N_O", "note": "Its own record has further notes. In N_O(+3), N has left its site. r²SCAN's rests on an extended curve.", "HSE06": 3.81, "DD-r²SCAN": 4.24, "HISS": 4.36, "r²SCAN": 3.29}, {"member": "Br_O", "note": "+3 is never the stable charge. +2 is never the stable charge. Its own record has further notes. r²SCAN's rests on an extended curve.", "HSE06": 1.27, "DD-r²SCAN": 1.63, "HISS": 1.6, "r²SCAN": 0.93}], "agreement": {"margin": 0.03, "all methods": {"on_each_member's_sign": {"agree": 3, "disagree": 0}, "on_each_pair's_order": {"agree": 3, "disagree": 0}}, "DD-r²SCAN against HSE06": {"on_each_member's_sign": {"agree": 3, "disagree": 0}, "on_each_pair's_order": {"agree": 3, "disagree": 0}, "mean_difference": 0.31, "mean_absolute_difference_as_percent_of_the_mean_size": 13.7, "mean_absolute_difference_in_changes_between_members_as_percent_of_their_mean_size": 11.4}, "HISS against HSE06": {"on_each_member's_sign": {"agree": 3, "disagree": 0}, "on_each_pair's_order": {"agree": 3, "disagree": 0}, "mean_difference": 0.337, "mean_absolute_difference_as_percent_of_the_mean_size": 14.9, "mean_absolute_difference_in_changes_between_members_as_percent_of_their_mean_size": 16.5}, "r²SCAN against HSE06": {"on_each_member's_sign": {"agree": 3, "disagree": 0}, "on_each_pair's_order": {"agree": 3, "disagree": 0}, "mean_difference": -0.297, "mean_absolute_difference_as_percent_of_the_mean_size": 13.1, "mean_absolute_difference_in_changes_between_members_as_percent_of_their_mean_size": 19.3}}}, {"quantity": "the classical barrier to capturing a hole, in eV, where the level is in the gap and the curves give one under 2.5", "methods_and_checks": ["DFT, in supercells of 120 to 224 sites, with the screened hybrid HSE06, r²SCAN with 1/ε∞ of exact exchange (DD-r²SCAN), the middle-range hybrid HISS and plain r²SCAN. Each has its own band edges and its own curves, along the line between the two charges' minima. A small v is a vacancy. These missed their lab check: half of 16 in HSE06 were 0.12 to 2.3 eV where the measured activation energy is under 0.09, so a high one doesn't show that the real capture is slow."], "members": [{"member": "C_O", "note": "Its own record has further notes. In C_O(+3), C has left its site. In C_O(+2), C has left its site.", "HSE06": 0.06, "r²SCAN": 0.0}, {"member": "N_O", "note": "Its own record has further notes. In N_O(+3), N has left its site."}, {"member": "Br_O", "note": "+3 is never the stable charge. +2 is never the stable charge. Its own record has further notes. DD-r²SCAN's rests on an extended curve.", "HSE06": 0.09, "DD-r²SCAN": 0.01, "HISS": 0.03}]}]}